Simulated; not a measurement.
{"formula": "Ti5Ge3", "space_group": "I4/mcm", "property": "relaxed structure and formation energy", "method": {"name": "r²SCAN", "program": "dft", "known_error": "On alloys and other crystals with few anions or none in our tests, it missed measured formation enthalpies by 0.05 eV per atom and volumes by 1.5% on average. Its competing phases and elements may have used any of our builds. Put on one zero, their energies agreed within 0.13 meV per atom in nine of ten, but about one magnetic run in fifty ended in another state."}, "notes": ["A learned potential took the relaxation's first steps, and DFT finished it. No distortion of lower symmetry was looked for, except any that an order of spins or orbitals brings, so the crystal may be unstable against one.", "The hull is built from a list of measured and predicted phases of these elements, in the same method. Most of those were relaxed by a learned potential and then loosely by DFT, which in a few left the potential's cell as it was.", "In our tests the cohesive energies of 22 transition metals missed by 0.4 eV per atom on average, and a compound carries its elements' errors in proportion.", "The states at the Fermi level are averaged over about 0.1 eV.", "A label such as Ti1 counts that element's sites, in the structure's order.", "The formation energy is relative to ω-Ti (lower in r²SCAN than its usual form) and diamond Ge."], "caution": "Some of these results are doubtful; see the notes after them.", "values": {"formation_energy_eV_per_atom": -0.684, "energy_above_hull_meV_per_atom": 66, "cohesive_energy_eV_per_atom": 5.07, "band_gap_eV": 0.0, "states_at_fermi_level_per_eV_per_atom": 0.71, "unenhanced_sommerfeld_coefficient_mJ_per_K2_per_mol_of_atoms": 1.67, "density_g_per_cm3": 5.9, "volume_Å3_per_atom": 16.08, "magnetic_order": "antiferromagnetic", "kind_of_order_is_decided_in_this_method": true, "net_moment_μB_per_formula_unit": 0.0, "dimensions_of_bonding": 3, "is_polar": false, "nearest_neighbours_Å": {"Ge–Ge": 2.56, "Ti–Ge": 2.59}, "neighbours": {"Ti1": "6 Ge (4 at 2.59 and 2 at 2.90 Å) and 8 Ti at 3.06 Å", "Ti2": "5 Ge (1 at 2.60, 2 at 2.68 and 2 at 2.73 Å) and 6 Ti at 2.78 to 3.13 Å", "Ge1": "10 Ti (8 at 2.73 and 2 at 2.90 Å)", "Ge2": "1 Ge at 2.56 Å and 8 Ti (2 at 2.59, 2 at 2.60 and 4 at 2.68 Å)"}, "lowest_mixture_of_other_formulas": [{"formula": "Ti10Ge7", "space_group": "P-31m", "share_of_atoms": 0.531, "formation_energy_eV_per_atom": -0.738, "structure_is_by_analogy": true}, {"formula": "Ti2Ge", "space_group": "P-62m", "share_of_atoms": 0.469, "formation_energy_eV_per_atom": -0.67, "structure_is_from": "Alexandria"}], "energy_above_that_mixture_meV_per_atom": 22}, "measured": ["Measured on Ti5Ge3 (P63/mcm): band gap 0 eV (metallic, no gap).", "Measured on Ti5Ge3 (P63/mcm): formation enthalpy -558.4 kJ/mol (powder, 298 K, Knudsen effusion mass spectrometry).", "Measured on Ti5Ge3 (P63/mcm): formation enthalpy -558 kJ/mol, or -0.723 eV per atom (give or take 0.052, by the third law with an estimated entropy, at 298 K, by Knudsen effusion mass spectrometry).", "Measured on Ti5Ge3 (P63/mcm): volume 16.06 Å³/atom (diffraction)."], "structure": {"cell": {"a": 6.655, "c": 11.617}, "sites": [["Ti", "4c", 0, 0, 0], ["Ti", "16l", 0.1629, 0.6629, 0.1531], ["Ge", "4a", 0, 0, 0.25], ["Ge", "8h", 0.3638, 0.8638, 0]], "relaxed_in": "r²SCAN", "before_relaxation": {"source": "a calculated one from the Alexandria database", "space_group": "I4/mcm", "cell": {"a": 6.682, "c": 11.591}, "sites": [["Ti", "4c", 0, 0, 0], ["Ti", "16l", 0.1594, 0.6594, 0.1544], ["Ge", "4a", 0, 0, 0.25], ["Ge", "8h", 0.3613, 0.8613, 0]]}}, "notes_on_the_results": {"notes": ["The crystal lies 66 meV per atom above another structure of this formula, a measured one (COD 1539020) in space group P6_3/mcm. That structure has a formation energy of −0.750 eV per atom and 16.0 Å³ per atom, and is listed with 16 atoms in its primitive cell. On its own mesh of k-points, that structure's gap is zero in r²SCAN.", "DFT often gives a metal weak moments that the real one lacks, so this one's may not be real."]}, "run_times": {"relaxation_and_ground_state": ["The learned potential PET-MAD, first guess at the structure, which DFT may not use (16 atoms): 13 s on 4 vCPUs (AMD EPYC).", "r²SCAN single point, 6 runs (16 atoms): from 12 s (147 k-points, light settings) to 1.9 min (147 k-points, spin-polarised, light settings) on 4 vCPUs (AMD EPYC), summing to 4.7 min.", "r²SCAN single point, 27 runs (spin-polarised): from 10 s (16 atoms, 147 k-points, light settings) to 63 s (32 atoms, 216 k-points) on 16 vCPUs (AMD EPYC), summing to 16 min.", "r²SCAN relaxation, 2 runs (spin-polarised, 5 steps): 19 s (16 atoms, 144 k-points) and 55 s (32 atoms, 72 k-points) on 16 vCPUs (AMD EPYC).", "r²SCAN single point with band energies (32 atoms, 216 k-points, bands at 66 k-points, spin-polarised): 1.9 min on 16 vCPUs (AMD EPYC).", "Together these used 5.4 vCPU-hours."]}}